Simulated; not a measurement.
{"formula": "TiPt2Au", "space_group": "P4/mmm", "property": "electric field gradients and quadrupole couplings", "method": {"name": "r²SCAN", "program": "dft", "known_error": "These runs use's own PAW data, which differ from the ground state's."}, "notes": ["The gradients are for atoms at rest. Vzz is the tensor's principal value of largest size. A coupling is the size of eQVzz/h, for the isotope's tabulated quadrupole moment Q (Stone, IAEA, INDC(NDS)-0833, 2021).", "Spin–orbit coupling is left out, which can move the gradients at and beside Pt and Au. In our tests it moved some heavy elements' by next to nothing, and Bi's in Bi₂Se₃ by over half.", "We haven't compared a gradient at Pt with measurement, so the known error doesn't cover it."], "caution": "Some of these results are doubtful; see the notes after them.", "structure": {"cell": {"a": 3.357, "c": 5.66}, "sites": [["Ti", "1a", 0, 0, 0], ["Pt", "2h", 0.5, 0.5, 0.2396], ["Au", "1b", 0, 0, 0.5]], "relaxed_in": "r²SCAN", "starting_structure": "a calculated one from the Alexandria database"}, "values": {"sites": {"Ti": {"Vzz_1e21_V_per_m2": 1.44, "asymmetry": 0.0, "isotope": "49Ti", "quadrupole_coupling_size_MHz": 8.59, "highest_NQR_line_MHz": 1.84}, "Pt": {"Vzz_1e21_V_per_m2": -14.8, "asymmetry": 0.0}, "Au": {"Vzz_1e21_V_per_m2": 14.6, "asymmetry": 0.0, "Vzz_axis": "along c (towards a neighbouring Ti)", "isotope": "197Au", "quadrupole_coupling_size_MHz": 193, "highest_NQR_line_MHz": 96.4}}}, "ground_state": {"method": "r²SCAN", "program": "dft", "energy_above_hull_meV_per_atom": 65, "magnetic_order": "none"}, "notes_on_the_results": {"notes": ["By Löwdin's projections in the DFT code, Au's d orbitals hold 9.67 electrons, and dxy + dx²−y² − (dxz + dyz)/2 − dz² is +0.08, with z along the axis of Vzz. These counts move charge from anions to cations, so they compare only between sites with like neighbours, and to about 0.03 electron. A positive imbalance makes Vzz more positive, but uneven p orbitals, which aren't counted, often outweigh it.", "The gradient at Pt is what is left of large parts that cancel.", "The gradient at Au is less sure than the known error says. Those of linear gold(I) were 11 to 38% too small, and those of square-planar gold(III) up to 1.9 mm/s off, most of all where the measured one is near zero.", "At Ti and Pt, a coarser mesh of k-points may change the gradient by up to a quarter, or by 0.04 × 10²¹ V/m² where it is small."]}, "run_times": {"this_property": ["r²SCAN single point with electric field gradients (4 atoms, 16,128 k-points): 64 s on 4 vCPUs (Intel Xeon).", "r²SCAN single point with electric field gradients on a coarser k-mesh as a check (4 atoms, 5,780 k-points): 77 s on 4 vCPUs (Intel Xeon).", "r²SCAN single point (4 atoms, 3,136 k-points): 20 s on 4 vCPUs (Intel Xeon).", "Together these used 11 vCPU-minutes."]}}